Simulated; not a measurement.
{"formula": "La3Cu4Ge2", "space_group": "C2/m", "property": "relaxed structure and formation energy", "method": {"name": "r²SCAN", "program": "dft", "known_error": "On alloys and other crystals with few anions or none in our tests, it missed measured formation enthalpies by 0.05 eV per atom and volumes by 1.5% on average. Its competing phases and elements may have used any of our builds. Put on one zero, their energies agreed within 0.13 meV per atom in nine of ten, but about one magnetic run in fifty ended in another state."}, "notes": ["A learned potential took the relaxation's first steps, and DFT finished it. No distortion of lower symmetry was looked for, except any that an order of spins or orbitals brings, so the crystal may be unstable against one.", "The hull is built from a list of measured and predicted phases of these elements, in the same method. Most of those were relaxed by a learned potential and then loosely by DFT, which in a few left the potential's cell as it was.", "In our tests the cohesive energies of 22 transition metals missed by 0.4 eV per atom on average, and a compound carries its elements' errors in proportion.", "The states at the Fermi level are averaged over about 0.1 eV.", "A label such as La1 counts that element's sites, in the structure's order.", "The formation energy is relative to double hcp La, fcc Cu and diamond Ge.", "Our list of phases has no other structure of this formula, so none was compared."], "values": {"formation_energy_eV_per_atom": -0.524, "energy_above_hull_meV_per_atom": 37, "cohesive_energy_eV_per_atom": 4.43, "band_gap_eV": 0.0, "states_at_fermi_level_per_eV_per_atom": 0.33, "unenhanced_sommerfeld_coefficient_mJ_per_K2_per_mol_of_atoms": 0.77, "density_g_per_cm3": 6.95, "volume_Å3_per_atom": 21.68, "magnetic_order": "none", "dimensions_of_bonding": 3, "is_polar": false, "nearest_neighbours_Å": {"Cu–Ge": 2.49, "Cu–Cu": 2.51, "La–Cu": 3.17}, "neighbours": {"La1": "8 Cu (4 at 3.17 and 4 at 3.25 Å), 4 Ge at 3.19 Å and 2 La at 4.01 Å", "La2": "8 Cu at 3.17 to 3.25 Å, 4 Ge (1 at 3.19 and 3 at 3.22 Å) and 2 La at 3.94 and 4.01 Å", "Cu1": "2 Ge at 2.49 Å, 1 Cu at 2.52 Å and 6 La (4 at 3.17, 1 at 3.24 and 1 at 3.25 Å)", "Cu2": "2 Cu at 2.51 Å, 1 Ge at 2.53 Å and 6 La (2 at 3.17, 2 at 3.21 and 2 at 3.25 Å)", "Ge": "3 Cu (2 at 2.49 and 1 at 2.53 Å) and 6 La (3 at 3.19 and 3 at 3.22 Å)"}, "lowest_mixture_of_other_formulas": [{"formula": "LaCuGe", "space_group": "P6_3/mmc", "share_of_atoms": 0.667, "formation_energy_eV_per_atom": -0.743, "structure_is_by_analogy": true}, {"formula": "LaCu2", "space_group": "P6/mmm", "share_of_atoms": 0.333, "formation_energy_eV_per_atom": -0.195, "structure_is_from": "the Materials Project"}], "energy_above_that_mixture_meV_per_atom": 37}, "structure": {"cell": {"a": 11.008, "b": 4.283, "c": 8.609, "beta": 105.96}, "sites": [["La", "2a", 0, 0, 0], ["La", "4i", 0.3354, 0, 0.3351], ["Cu", "4i", 0.0558, 0, 0.3905], ["Cu", "4i", 0.2804, 0, 0.944], ["Ge", "4i", 0.3908, 0, 0.7223]], "relaxed_in": "r²SCAN", "before_relaxation": {"source": "a calculated one from the Alexandria database", "space_group": "C2/m", "cell": {"a": 11.021, "b": 4.322, "c": 8.628, "beta": 106.76}, "sites": [["La", "2a", 0, 0, 0], ["La", "4i", 0.3348, 0, 0.3344], ["Cu", "4i", 0.0566, 0, 0.3913], ["Cu", "4i", 0.2814, 0, 0.9451], ["Ge", "4i", 0.3905, 0, 0.7217]]}}, "notes_on_the_results": {"notes": ["The relaxed crystal is itself among the listed phases, one from Alexandria.", "No lower state came from starting with parallel spins."]}, "run_times": {"relaxation_and_ground_state": ["The learned potential PET-MAD, first guess at the structure, which DFT may not use (9 atoms): 13 s on 4 vCPUs (AMD EPYC).", "r²SCAN single point, 2 runs (9 atoms): 16 s (192 k-points, light settings) and 20 s (60 k-points, spin-polarised) on 4 vCPUs (AMD EPYC).", "r²SCAN single point, 3 runs (9 atoms): from 9 s (192 k-points, spin-polarised, light settings) to 13 s (480 k-points) on 16 vCPUs (AMD EPYC), summing to 33 s.", "r²SCAN relaxation (9 atoms, 200 k-points, 5 steps): 14 s on 16 vCPUs (AMD EPYC).", "r²SCAN single point with band energies (9 atoms, 240 k-points, bands at 353 k-points): 23 s on 16 vCPUs (AMD EPYC).", "Together these used 22 vCPU-minutes."]}}